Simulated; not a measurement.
{"formula": "Sn3GeTe4", "space_group": "P4/mmm", "property": "surface energy and work function", "of": {"face": "(0 0 1)", "terminations": ["SnTe, with SnTe at 3.19 Å and GeTe at 6.23 Å beneath it as cut", "SnTe, with GeTe at 3.05 Å beneath it as cut"]}, "method": {"name": "r²SCAN+rVV10 on a slab", "program": "dft", "known_error": "In our r²SCAN tests, work functions were 0.2 eV too low on average and up to 0.7 (37 faces of 16 crystals), and five elements' mean surface energies within 21% of measurement; compounds' are untested."}, "notes": ["The surface stress is rough: in our test on one face of a metal, it went from 0.8 to 1.9 N/m with the mesh and the thickness.", "The cut breaks 10.3 Sn–Te (3.15 to 3.22 Å) bonds per nm², for the two new faces together.", "The slab's two sides differ, so its energy and stress are their means, and any pair of numbers is in the order of the terminations.", "The slab is bare and stoichiometric. A learned potential (PET-OMat) chose its cut and starting positions, from which r²SCAN+rVV10 relaxed it, with its middle held. A reconstruction may have been missed, and no other thickness was tried.", "The values leave out spin–orbit coupling."], "caution": "Some of these results are doubtful; see the notes after them.", "values": {"mean_surface_energy_J_per_m2": 0.34, "work_function_eV": null, "mean_tensile_surface_stress_averaged_over_directions_N_per_m": -0.1, "outer_atoms_move_out_from_slab_middle_A": [{"Sn": -0.23, "Te": -0.08}, {"Te": -0.16, "Sn": -0.13}]}, "structure": {"cell": {"a": 4.416, "c": 12.463}, "sites": [["Sn", "1a", 0, 0, 0], ["Sn", "2h", 0.5, 0.5, 0.2531], ["Ge", "1b", 0, 0, 0.5], ["Te", "1c", 0.5, 0.5, 0], ["Te", "1d", 0.5, 0.5, 0.5], ["Te", "2g", 0, 0, 0.2581]], "relaxed_in": "r²SCAN+rVV10", "starting_structure": "a calculated one from the Alexandria database", "slab": {"atoms": 8, "thickness_A": 12.5, "surface_cell": {"a": 4.42, "b": 4.42, "gamma": 90.0}}}, "ground_state": {"method": "r²SCAN+rVV10", "program": "dft", "energy_above_hull_meV_per_atom": 31, "magnetic_order": "none"}, "notes_on_the_results": {"notes": ["The crystal has next to no gap, but the slab has one of 0.37 eV, and its Fermi level is taken at the middle of that. So its levels are unreliable, and aren't given as values.", "The atoms of so soft a crystal can stay where the learned potential left them, with forces under the limit, so the outer atoms' moves are unsure.", "Another cut of this face gives 0.36 J/m², as the mean of its two sides.", "Another cut of this face gives 0.41 J/m².", "The remaining notes are on the crystal's structure and ground state.", "The ground state's bands, in r²SCAN+rVV10, touch or overlap only slightly, and that functional can close a real gap."]}, "run_times": {"this_property": ["The learned potential PET-OMat, first guess at the structure, which DFT may not use (8 atoms): 10 s on 4 vCPUs (AMD EPYC).", "The learned potential PET-OMat, screening and relaxations of candidate slabs, 3 runs (at most 112 atoms): from 34 s (1 face) to 3.0 min (14 faces) on 16 vCPUs, summing to 4.2 min.", "r²SCAN+rVV10 relaxation in a fixed cell, 6 runs (cell with vacuum): from 11 s (8 atoms, 81 k-points, 4 steps) to 67 s (24 atoms, 27 k-points, 8 steps) on 16 vCPUs, summing to 3.6 min.", "r²SCAN+rVV10 single point, 2 runs (8 atoms, 169 k-points, cell with vacuum): 24 s each on 4 vCPUs (AMD EPYC).", "r²SCAN+rVV10 single point, 8 runs: from 10 s (8 atoms, 1,014 k-points) to 48 s (24 atoms, 65 k-points, cell with vacuum) on 16 vCPUs (AMD EPYC), summing to 4.0 min.", "r²SCAN+rVV10 single point with band energies, 6 runs (cell with vacuum): from 10 s (8 atoms, 169 k-points, bands at 23 k-points) to 81 s (24 atoms, 65 k-points, bands at 21 k-points) on 16 vCPUs (AMD EPYC), summing to 4.1 min.", "Together these used 4.3 vCPU-hours.", "These runs were for 6 cuts of its faces together."]}}